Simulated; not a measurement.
{"formula": "LiFeHP2O7", "space_group": "P-1", "property": "electric field gradients and quadrupole couplings", "method": {"name": "r²SCAN+U (U = 2.5 eV on Fe)", "program": "dft", "known_error": "In our tests on 74 crystals, none a known magnet or with a U, 83 quadrupole couplings lay typically 10% from the measured ones, but small ones can be far off, and in four salts with nearly degenerate d orbitals Fe's Mössbauer splittings were mostly 1.6 to 3 times too large."}, "notes": ["The gradients are for atoms at rest. Vzz is the tensor's principal value of largest size. A coupling is the size of eQVzz/h, for the isotope's tabulated quadrupole moment Q (Stone, IAEA, INDC(NDS)-0833, 2021). A site's number counts its element's sites in the structure's order.", "The gradients are those of the magnetic state, whose order, uneven filling of the orbitals or slight distortion can give a site a gradient or an asymmetry that the structure's symmetry forbids. Where it makes a site's atoms differ, the largest is given. An NQR line leaves out the hyperfine field of that order, which would split it.", "Our tests had no ²H. Where water or a CH₃, NH₃ or NH₄ group turns, a measured coupling is an average, and can be far smaller.", "The remaining notes are on the crystal's structure and ground state.", "In our tests on oxides, the gap in r²SCAN with a U missed measured ones by 0.5 eV on average, and was about as often too wide as too narrow.", "r²SCAN+U can choose the wrong magnetic order, or give one to a crystal that really has none."], "caution": "Some of these results are doubtful; see the notes after them.", "values": {"sites": {"Li": {"Vzz_1e21_V_per_m2": -0.13, "asymmetry": 0.26, "Vzz_axis": "at 17° to its shortest bond (to O)", "isotope": "7Li", "quadrupole_coupling_size_MHz": 0.126, "highest_NQR_line_MHz": 0.064}, "Fe": {"Vzz_1e21_V_per_m2": 15.0, "asymmetry": 0.33}, "H": {"Vzz_1e21_V_per_m2": 2.28, "asymmetry": 0.15, "isotope": "2H", "quadrupole_coupling_size_MHz": 0.157, "highest_NQR_line_MHz": 0.124}, "P1": {"Vzz_1e21_V_per_m2": -4.31, "asymmetry": 0.86}, "P2": {"Vzz_1e21_V_per_m2": 7.58, "asymmetry": 0.24}, "O1": {"Vzz_1e21_V_per_m2": 7.99, "asymmetry": 0.66, "isotope": "17O", "quadrupole_coupling_size_MHz": 4.95, "highest_NQR_line_MHz": 1.38}, "O2": {"Vzz_1e21_V_per_m2": 8.28, "asymmetry": 0.32, "isotope": "17O", "quadrupole_coupling_size_MHz": 5.13, "highest_NQR_line_MHz": 1.51}, "O3": {"Vzz_1e21_V_per_m2": 8.97, "asymmetry": 0.29, "isotope": "17O", "quadrupole_coupling_size_MHz": 5.55, "highest_NQR_line_MHz": 1.64}, "O4": {"Vzz_1e21_V_per_m2": 9.02, "asymmetry": 0.45, "isotope": "17O", "quadrupole_coupling_size_MHz": 5.58, "highest_NQR_line_MHz": 1.61}, "O5": {"Vzz_1e21_V_per_m2": 13.2, "asymmetry": 0.44, "isotope": "17O", "quadrupole_coupling_size_MHz": 8.17, "highest_NQR_line_MHz": 2.37}, "O6": {"Vzz_1e21_V_per_m2": 11.2, "asymmetry": 0.8, "isotope": "17O", "quadrupole_coupling_size_MHz": 6.95, "highest_NQR_line_MHz": 1.9}, "O7": {"Vzz_1e21_V_per_m2": 9.19, "asymmetry": 0.26, "isotope": "17O", "quadrupole_coupling_size_MHz": 5.69, "highest_NQR_line_MHz": 1.69}}}, "structure": {"cell": {"a": 6.363, "b": 6.484, "c": 6.576, "alpha": 88.04, "beta": 69.92, "gamma": 81.69}, "sites": [["Li", "2i", 0.2181, 0.3921, 0.3519], ["Fe", "2i", 0.103, 0.1499, 0.7804], ["H", "2i", 0.3488, 0.6585, 0.9946], ["P", "2i", 0.2206, 0.6581, 0.7329], ["P", "2i", 0.3563, 0.893, 0.3225], ["O", "2i", 0.0492, 0.8315, 0.8642], ["O", "2i", 0.1171, 0.4843, 0.6714], ["O", "2i", 0.2251, 0.7755, 0.219], ["O", "2i", 0.2271, 0.0982, 0.4301], ["O", "2i", 0.3851, 0.7408, 0.5173], ["O", "2i", 0.3925, 0.5788, 0.8523], ["O", "2i", 0.4039, 0.1006, 0.8215]], "relaxed_in": "r²SCAN+U (U = 2.5 eV on Fe)", "starting_structure": "a calculated one from the Materials Project"}, "ground_state": {"method": "r²SCAN+U", "program": "dft", "energy_above_hull_meV_per_atom": 16, "magnetic_order": "antiferromagnetic"}, "notes_on_the_results": {"notes": ["Where the asymmetry is near 1, Vzz's sign and axis say little.", "The remaining notes are on the crystal's structure and ground state.", "The electrons with a U may settle in several states, and this is the lowest that a search found in this cell."]}, "run_times": {"this_property": ["r²SCAN+U single point with electric field gradients (48 atoms, 90 k-points, spin-polarised): 52 s on 16 vCPUs (Intel Xeon)."]}}